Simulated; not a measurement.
{"material": "amorphous C₃₅Si₃₁H₁₈N₁₆ at 2.638 g/cm³", "nominal_atomic_percent": {"C": 35.0, "H": 18.0, "N": 16.0, "Si": 31.0}, "how_its_cells_were_made": "Learned potentials (NEPs) cooled 6 melts of about 114 atoms (starting temperature 3900 to 4000 K) at 8.6 to 35 K/ps, at the stated density. Of several coolings of each, the amorphous one of lowest energy was annealed by the learned potential PET-MAD. The amorphous ones were 6 from NEP89. VASP, in r²SCAN+rVV10 without spin, then relaxed each glass's atoms at 0 K. Springs hindered gas molecules from forming while it was hot. The density is an input. So fast a quench leaves far more dangling bonds than a real film has, and the composition may really crystallise or unmix.", "cell": "Number 2 of 6. One cell's values scatter about the glass's.", "atoms_in_the_cell": {"C": 40, "H": 20, "N": 18, "Si": 35}, "structure": {"method": "A learned potential's quench, last relaxed in r²SCAN+rVV10 by our DFT code.", "cubic_cell_side_angstrom": 10.3, "positions_angstrom": {"C": [[5.88, 5.02, 4.89], [2.76, 3.92, 6.69], [8.08, 2.36, 10.17], [9.53, 8.96, 0.38], [4.3, 7.2, 6.95], [5.31, 0.68, 4.68], [4.64, 9.71, 7.84], [0.1, 2.54, 7.53], [9.79, 10.02, 9.53], [10.25, 4.1, 5.0], [3.81, 6.8, 8.19], [8.85, 4.5, 5.63], [1.92, 5.05, 7.15], [0.02, 6.96, 3.63], [4.23, 9.94, 1.76], [8.58, 7.85, 0.01], [5.5, 7.62, 4.29], [7.05, 9.51, 2.47], [5.47, 9.74, 8.92], [1.67, 6.26, 6.58], [5.91, 0.55, 9.84], [5.4, 3.48, 4.91], [4.32, 8.6, 1.94], [3.36, 6.09, 9.15], [8.98, 2.56, 1.03], [4.84, 8.69, 6.74], [5.93, 2.13, 1.96], [6.0, 5.83, 0.36], [7.27, 1.86, 7.1], [4.02, 3.44, 9.87], [6.56, 6.5, 1.43], [1.07, 9.73, 2.39], [3.54, 5.75, 4.3], [2.56, 8.73, 4.91], [8.69, 9.95, 8.4], [5.02, 6.05, 4.07], [10.28, 0.01, 2.95], [9.07, 7.53, 2.96], [0.57, 2.64, 4.67], [7.06, 3.22, 9.81]], "H": [[9.58, 2.0, 7.07], [6.09, 8.85, 9.03], [8.71, 5.14, 3.21], [5.19, 5.83, 3.01], [3.01, 5.8, 3.33], [10.06, 3.56, 7.72], [9.69, 0.7, 10.01], [0.67, 4.58, 5.65], [0.02, 7.22, 4.69], [0.94, 7.32, 3.17], [9.57, 1.66, 1.26], [3.43, 7.94, 1.93], [8.1, 1.55, 6.48], [7.41, 2.92, 7.32], [0.28, 2.09, 8.49], [7.58, 8.15, 10.0], [2.15, 8.72, 3.9], [8.56, 3.78, 6.39], [8.09, 9.07, 8.65], [8.28, 7.55, 3.72]], "N": [[8.34, 5.47, 8.42], [2.42, 0.95, 6.32], [0.57, 6.6, 9.02], [7.04, 6.83, 6.62], [8.15, 1.44, 3.93], [7.61, 9.39, 5.52], [2.37, 1.24, 9.0], [1.2, 3.91, 9.96], [4.63, 2.11, 7.43], [5.68, 4.68, 7.88], [2.09, 9.37, 0.14], [1.46, 9.06, 7.63], [9.51, 7.64, 6.81], [10.18, 10.24, 5.67], [2.04, 1.87, 1.41], [0.82, 4.16, 2.36], [9.3, 5.41, 0.71], [3.23, 2.83, 3.66]], "Si": [[0.75, 7.49, 7.56], [9.85, 1.09, 4.34], [9.0, 9.36, 6.59], [8.38, 6.67, 1.47], [1.51, 2.44, 6.32], [5.94, 7.95, 2.52], [7.55, 4.41, 4.25], [7.06, 0.09, 4.16], [3.5, 0.89, 7.7], [6.43, 8.18, 5.83], [8.94, 9.28, 2.17], [4.12, 5.29, 0.49], [6.84, 4.92, 9.23], [2.9, 6.98, 5.5], [1.64, 5.27, 8.98], [10.29, 5.12, 3.5], [1.67, 2.75, 2.95], [5.93, 0.3, 1.43], [7.66, 2.6, 2.64], [5.71, 5.8, 6.62], [8.57, 6.14, 6.81], [2.39, 2.59, 10.15], [4.26, 3.65, 8.02], [4.88, 2.23, 3.54], [3.57, 3.98, 4.95], [9.29, 6.35, 9.55], [10.24, 4.01, 0.88], [0.99, 8.31, 1.08], [2.46, 0.14, 1.46], [1.35, 10.03, 9.1], [1.53, 9.82, 6.06], [5.71, 1.97, 6.11], [4.35, 9.26, 4.96], [7.51, 1.07, 8.83], [5.5, 2.39, 0.02]]}}, "density": {"method": "It's an input.", "g_per_cm3": 2.64}, "pressure": {"method": "The static pressure at that density, in r²SCAN+rVV10 by our DFT code.", "known_error": "It was within 1.5 GPa of VASP's in 19 films. It depends on the quench, and isn't a prediction of a deposited film's stress.", "gpa": 0.5}, "thermal_conductivity": {"method": "Calculated by the harmonic theory of Allen and Feldman, in r²SCAN+rVV10 without spin, by our plane-wave PAW DFT code. That relaxed the cell's atoms again at its volume, to 0.003 eV/Å, and found its force constants by perturbation theory, at 500 eV and the k-point (¼, ¼, ¼). They were interpolated to 4×4×4 wavevectors. The long-ranged forces of the Born charges are left out in this cell, where the filled and empty levels at that k-point, which may be a defect's, lie within 0.5 eV, and the levels there are smeared by 0.05 eV. A mode's diffusivity sums its couplings to the others by the heat flux, and we gave that sum's delta function a Gaussian's standard deviation of 1.9 meV, which is four spacings of the lower half of the modes. The modes have Bose–Einstein statistics, and the structure is frozen at every temperature. Anharmonicity, the long free paths of sound waves, any electrons' heat and a film's interfaces are left out.", "known_error": "It failed its check, and can read far too low. For 17 films of silicon nitride, silicon and carbon at room temperature, it gave a median 0.7 of the measured value, and 0.4 to 1.0 for eight in ten. It told them apart no better than one constant does. Hydrogenated silicon came out at a third of the measured value, and a bulk diamond-like carbon at under a tenth. Three carbon films read 0.8 to 1.5 at room temperature, and 0.4 to 0.9 at 100 K.", "cautions": ["Some of these results are doubtful; see the notes after them."], "at_300_k_w_per_m_k": 1.14, "along_x_y_and_z_at_300_k_w_per_m_k": [1.14, 1.19, 1.07], "by_temperature_w_per_m_k": {"100 K": 0.458, "150 K": 0.721, "200 K": 0.91, "250 K": 1.04, "300 K": 1.14, "400 K": 1.26, "500 K": 1.32, "600 K": 1.36}, "notes_on_the_results": {"cautions": ["In this cell, halving or doubling the Gaussian changes the value at 300 K by 10%.", "In this cell, halving or doubling the Gaussian changes the value at 100 K by 24%."]}}, "run_times": ["r²SCAN+rVV10 relaxation, perturbation theory and Allen–Feldman sums in our DFT code (113 atoms): 480 s on 16 vCPUs (AMD EPYC)."]}